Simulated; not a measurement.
{"formula": "RbNdSeS", "space_group": "R3m", "property": "effective masses", "method": {"name": "r²SCAN+rVV10 without spin–orbit coupling or phonons, as the bare bands' conductivity masses, averaged over each edge's carriers at 300 K", "program": "Our DFT code and BoltzTraP2 26.3.1", "known_error": "We have no test with 4f electrons in the core, and in our tests against HSE06 with spin–orbit coupling, r²SCAN's mean masses were 8% off for the electrons of 12 semiconductors and 13% off for the holes of nine, which were mostly too light."}, "notes": ["A carrier's mass is the harmonic mean over directions.", "The distance to the next band is the least at one k-point, among the states within 0.1 eV of the edge.", "Real 4f levels, which are left out, can lie within the gap, and then take the place of a band edge.", "Spin–orbit coupling splits a degenerate valence top, and can make the holes' density-of-states mass lighter.", "Coordinates of k are in the reciprocal axes of the conventional cell.", "The remaining notes are on the crystal's structure and ground state.", "Nd is calculated as trivalent, with its 4f electrons held in the core, so their moment and levels are left out. Its PAW file is pslibrary's, regenerated with an added f projector that was set by agreement with VASP.", "The gap in r²SCAN+rVV10 is usually too narrow, but the 4f levels that are left out, above all Pr's and Tb's, can really lie inside a wide gap, and make the real one narrower still."], "values": {"electron_mass_mₑ": 0.55, "electron_masses_by_direction_mₑ": {"in the ab plane": 0.49, "along c": 0.71}, "electron_density_of_states_mass_mₑ": 1.4, "effective_density_of_conduction_states_at_300_K_per_cm3": 4e+19, "conduction_bottom_at": "zone-boundary point k = (0, 0.5, 1)", "distance_to_the_next_conduction_band_eV": 2.35, "hole_mass_mₑ": 0.85, "hole_masses_by_direction_mₑ": {"in the ab plane": 0.61, "along c": 3.6}, "hole_density_of_states_mass_mₑ": 1.7, "effective_density_of_valence_states_at_300_K_per_cm3": 5.4e+19, "valence_top_at": "Γ", "distance_to_the_next_valence_band_eV": 0.0}, "structure": {"cell": {"a": 4.261, "c": 23.33}, "sites": [["Rb", "3a", 0, 0, 0], ["Nd", "3a", 0, 0, 0.4949], ["Se", "3a", 0, 0, 0.2326], ["S", "3a", 0, 0, 0.7647]], "relaxed_in": "r²SCAN+rVV10", "starting_structure": "a calculated one from the Open Quantum Materials Database"}, "ground_state": {"method": "r²SCAN+rVV10", "program": "our DFT code", "energy_above_hull_meV_per_atom": 4, "magnetic_order_without_4f_moments": "none"}, "notes_on_the_results": {"notes": ["Two bands meet at the valence top, to within 5 meV."]}, "run_times": {"this_property": ["Our DFT code, r²SCAN+rVV10 single point with band energies, 6 runs (4 atoms, 81 k-points): from 4 s (bands at 71 k-points) to 13 s (bands at 320 k-points) on 4 vCPUs (AMD EPYC), summing to 53 s.", "BoltzTraP2, band interpolation and Boltzmann transport (4 atoms, 4 bands, 585 irreducible k-points): 35 s on 4 vCPUs (AMD EPYC).", "Together these used 5.9 vCPU-minutes."]}}